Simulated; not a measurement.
{"formula": "Ti2Cu3", "space_group": "I4/mmm", "property": "altermagnetism and spin splitting", "method": {"name": "r²SCAN", "program": "dft", "known_error": "Its classing of a given order agreed with a second analysis for all 137 antiferromagnets in our tests, so it is as sure as the calculated order and structure."}, "notes": ["The remaining notes are on the crystal's structure and ground state.", "A real form can lie above another if it is made at high pressure or temperature. DFT can also misrank two forms, as r²SCAN puts rutile above anatase, and hcp Co above bcc.", "r²SCAN can give a metal moments that are too large, or that the real one lacks, and can choose the wrong order."], "caution": "The crystal's structure or ground state is in some doubt; see the notes after the results.", "values": {"is_altermagnet": false, "largest_spin_moment_within_a_sphere_μB": 0.48}, "structure": {"cell": {"a": 3.099, "c": 14.207}, "sites": [["Ti", "4e", 0, 0, 0.3952], ["Cu", "2a", 0, 0, 0], ["Cu", "4e", 0, 0, 0.2062]], "relaxed_in": "r²SCAN", "starting_structure": "a calculated one from the Materials Project"}, "ground_state": {"method": "r²SCAN", "program": "dft", "energy_above_hull_meV_per_atom": 40, "magnetic_order": "antiferromagnetic", "kind_of_order_is_decided_in_this_method": false}, "notes_on_the_results": {"notes": ["In the calculated order, spins are parallel out to 4.38 Å, and opposed in all of the Ti–Ti pairs at 4.67 Å and in none at 5.30 Å. The real crystal's pattern can be another.", "It isn't an altermagnet, since a translation takes one spin's atoms to the other's, which makes the two spins' bands the same at every k-point. None of the orders that were searched is one.", "The remaining notes are on the crystal's structure and ground state.", "Another structure of this formula, a measured one (COD 1525232) in space group P4/nmm, lies 38 meV per atom below the crystal.", "The magnetic order is undecided, since the lowest states are too close to rank with confidence."]}}